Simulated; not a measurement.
{"formula": "KCuRhF6", "space_group": "Imma", "property": "magnetic ordering temperature, exchange couplings and magnons", "method": {"name": "r²SCAN+U (U = 3 eV on Cu) fit to collinear orders' energies, with a classical Monte Carlo", "program": "The DFT code and UppASD 6.0.2", "known_error": "Our tests had too few crystals with such spins to give its error."}, "notes": ["These values belong to the calculated collinear order, which may well not be the real one, and another order would have others.", "The couplings are from the energies of collinear orders, with the relaxed crystal held. 14 runs were made, in cells of up to 36 atoms. The k-meshes have 18 to 48 points.", "The Curie–Weiss temperature is much rougher than an ordering temperature, and can have the wrong sign where couplings compete.", "With the same couplings, quantum spins S would have mean-field and Curie–Weiss temperatures (S + 1)/S times as large as these classical ones.", "With a U the couplings and magnons may still be too strong. Classical spins order too low, which can hide that in the temperature.", "The remaining notes are on the crystal's structure and ground state.", "In our tests on five chlorides and bromides, the gap in r²SCAN with a U was up to 1.5 eV too narrow. We have tested no fluoride, whose gap may be several eV too narrow.", "r²SCAN+U can choose the wrong magnetic order, or give one to a crystal that really has none.", "Where Cu is beyond divalent, the gap and the moments can be false: r²SCAN with a U gave both to LaCuO₃, whose films are paramagnetic metals (Wang et al., arXiv:2504.07369, 2025)."], "caution": "Some of these results are doubtful; see the notes after them.", "structure": {"cell": {"a": 6.983, "b": 7.27, "c": 10.776}, "sites": [["K", "4e", 0, 0.25, 0.5682], ["Cu", "4c", 0.25, 0.25, 0.25], ["Rh", "4a", 0, 0, 0], ["F", "4e", 0, 0.25, 0.3097], ["F", "4e", 0, 0.25, 0.9257], ["F", "16j", 0.213, 0.0473, 0.1164]], "relaxed_in": "r²SCAN+U (U = 3 eV on Cu)", "starting_structure": "a calculated one from the Alexandria database"}, "values": {"neel_temperature_K": null}, "ground_state": {"method": "r²SCAN+U", "program": "dft", "energy_above_hull_meV_per_atom": 16, "magnetic_order": "antiferromagnetic"}, "notes_on_the_results": {"notes": ["Without a U, this fit gave KCuF₃ five times its measured temperature, so with spins on Cu none of the figures below is given as a value.", "They are fitted to E = −Σ J e·e over pairs of unit vectors, so a positive J favours parallel spins. There are 6 couplings, out to 7.4 Å, which take in those of longer bonds. Of the couplings, 2 are too small to tell from none, and taken as none. The fit misses the energies by 0.00 meV per spin, where those energies span 16 meV per spin. The spins are Cu 1.0 μB, by the orders' net moments.", "The chief couplings in meV, each with the first atom's number of such neighbours and how their spins lie: Cu–Cu −7.92 (2 at 3.49 Å, opposed), −0.01 (4 at 6.50 Å, opposed), +0.08 (2 at 6.98 Å, parallel), +0.08 (4 at 7.38 Å, parallel).", "All of one atom's couplings add up to: Cu +16.3 meV. In such a sum each counts as positive where it favours this order. In the model, parallel spins lie 16 meV per spin above this order, with the structure held.", "In the model this order is stable against every small turn, so no spiral, canting or other order lies lower.", "In a classical Monte Carlo (UppASD) it orders at 13 K, against 63 K in mean field. Its couplings of over a twentieth of the strongest join the spins only into chains. The Monte Carlo's figure then rests on what little holds the order together, and on the shape of the sample that was simulated, so it isn't given as a value. Whether and where the real crystal orders would also depend on quantum fluctuations and on the anisotropy, which is left out. The Curie–Weiss temperature is −60 K for these classical spins.", "Magnons, by UppASD's linear spin-wave theory without anisotropy: their band is 34 meV wide, and long waves travel at 17 km/s in the fastest direction and 2.5 in the slowest."]}, "run_times": {"this_property": ["r²SCAN+U single point, 2 runs (18 atoms, 48 k-points, spin-polarised): 35 to 45 s each on 4 vCPUs (Intel Xeon).", "r²SCAN+U single point, 12 runs (36 atoms, spin-polarised): from 14 s (18 k-points) to 54 s (24 k-points) on 16 vCPUs (Intel Xeon), summing to 6.0 min.", "UppASD, classical Heisenberg Monte Carlo temperature scan with the model's ground state and spin waves (2 spins and 12 couplings per cell, supercells of some thousands of spins): 21 s on 16 vCPUs (AMD EPYC).", "Together these used 1.8 vCPU-hours."]}}